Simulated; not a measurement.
{"formula": "Hf2NiGeSi", "space_group": "C2/m", "property": "electric field gradients and quadrupole couplings", "method": {"name": "r²SCAN", "program": "our DFT code", "known_error": "In our tests on 74 crystals, 83 quadrupole couplings of various elements lay typically 10% from the measured ones, and within 25% four times in five, though small ones can be far off."}, "notes": ["The gradients are for atoms at rest. Vzz is the tensor's principal value of largest size. A coupling is the size of eQVzz/h, for the isotope's tabulated quadrupole moment Q (Stone, IAEA, INDC(NDS)-0833, 2021). A site's number counts its element's sites in the structure's order.", "Spin–orbit coupling is left out, which can move the gradients at and beside Hf. In our tests it moved some heavy elements' by next to nothing, and Bi's in Bi₂Se₃ by over half.", "The gradient at Ni is less sure than the known error says. In our repeats of gradients over 0.3 × 10²¹ V/m² that passed our other checks, our DFT code's and VASP's sizes differed by over a quarter at 17 of 48 sites of Ni and 12 of 44 of Ir, against 4% of all others."], "caution": "Some of these results are doubtful; see the notes after them.", "values": {"sites": {"Hf1": {"Vzz_1e21_V_per_m2": -6.21, "asymmetry": 0.6, "isotope": "177Hf", "quadrupole_coupling_size_MHz": 506, "highest_NQR_line_MHz": 104}, "Hf2": {"Vzz_1e21_V_per_m2": 9.1, "asymmetry": 0.63, "isotope": "177Hf", "quadrupole_coupling_size_MHz": 741, "highest_NQR_line_MHz": 152}, "Ni": {"Vzz_1e21_V_per_m2": 2.32, "asymmetry": 0.34, "isotope": "61Ni", "quadrupole_coupling_size_MHz": 9.07, "highest_NQR_line_MHz": 4.62}, "Ge": {"Vzz_1e21_V_per_m2": 7.89, "asymmetry": 0.26, "Vzz_axis": "towards a neighbouring Ge", "isotope": "73Ge", "quadrupole_coupling_size_MHz": 37.4, "highest_NQR_line_MHz": 6.19}, "Si": {"Vzz_1e21_V_per_m2": 3.6, "asymmetry": 0.33}}}, "structure": {"cell": {"a": 9.725, "b": 3.88, "c": 9.518, "beta": 117.92}, "sites": [["Hf", "4i", 0.001, 0, 0.1708], ["Hf", "4i", 0.1882, 0, 0.6069], ["Ni", "4i", 0.2776, 0, 0.1453], ["Ge", "4i", 0.475, 0, 0.6209], ["Si", "4i", 0.3538, 0, 0.9367]], "relaxed_in": "r²SCAN", "starting_structure": "a guess, made by putting other elements into another crystal's structure, and relaxing or resizing it with learned potentials"}, "ground_state": {"method": "r²SCAN", "program": "our DFT code", "energy_above_hull_meV_per_atom": 0, "magnetic_order": "none"}, "notes_on_the_results": {"notes": ["By Löwdin's projections, Ge's p orbital along the axis of Vzz holds 0.93 electrons, and the two across it 1.11 each on average. These counts move charge from anions to cations, so they compare only between sites with like neighbours, and to about 0.03 electron. In our tests an imbalance of under 0.2 electron followed the gradient poorly.", "At Hf1, Hf2, Ni and Si, a coarser mesh of k-points may change the gradient by up to a quarter, or by 0.04 × 10²¹ V/m² where it is small."]}, "run_times": {"this_property": ["Our DFT code, r²SCAN single point with electric field gradients, 2 runs (10 atoms): 33 s (1,200 k-points) and 56 s (2,688 k-points) on 16 vCPUs (AMD EPYC).", "Our DFT code, r²SCAN single point (10 atoms, 540 k-points): 24 s on 16 vCPUs (AMD EPYC).", "Together these used 30 vCPU-minutes."]}}